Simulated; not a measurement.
{"formula": "Sc2MgPd2", "space_group": "P4/mbm", "property": "plasma frequency and Fermi velocity", "method": {"name": "r²SCAN", "program": "The DFT code and BoltzTraP2 26.3.1", "known_error": "In our tests on 28 metals, its plasma frequencies missed the measured ones by 13% in the median and were mostly too high, most of all in the magnets Fe and FeSn, at 1.7 and 2.6 times the measured."}, "notes": ["BoltzTraP2 interpolated the bands from 720 irreducible k-points. The sums over the Fermi surface are at 300 K, without spin–orbit coupling. The plasma frequency is Drude's, unscreened. All electrons are taken to have one mean free path λ, which isn't calculated. Correlations that make electrons heavier are left out."], "structure": {"cell": {"a": 7.503, "c": 3.401}, "sites": [["Sc", "4g", 0.162, 0.662, 0], ["Mg", "2b", 0, 0, 0.5], ["Pd", "4h", 0.3643, 0.8643, 0.5]], "relaxed_in": "r²SCAN", "starting_structure": "a calculated one, made by putting other elements into a structure from the Materials Project or the Crystallography Open Database and relaxing it with the learned potential PET-OMat"}, "values": {"plasma_frequency_eV": 3.94, "rms_fermi_velocity_1e5_m_per_s": 3.89, "resistivity_times_mean_free_path_1e-16_ohm_m2": 14.2, "lowest_plasma_frequency_eV": 2.64, "highest_plasma_frequency_eV": 4.46, "resistivity_times_mean_free_path_along_best_axis_1e-16_ohm_m2": 11.8, "resistivity_times_mean_free_path_along_worst_axis_1e-16_ohm_m2": 23.9}, "ground_state": {"method": "r²SCAN", "program": "dft", "energy_above_hull_meV_per_atom": 0, "magnetic_order": "none"}, "notes_on_the_results": {"notes": ["The plasma frequency is 4.46 eV in the ab plane and 2.64 along c, with a root mean square of 3.94. On their own k-mesh, these sums have 0.75 states per eV and atom at the Fermi level.", "The resistivity times λ is 11.8 × 10⁻¹⁶ Ω m² in the ab plane and 23.9 along c, with a harmonic mean of 14.2."]}, "run_times": {"this_property": ["r²SCAN single point with band energies (10 atoms, 224 k-points, bands at 54 k-points): 18 s on 4 vCPUs (AMD EPYC).", "r²SCAN single point with band energies, 6 runs (10 atoms, 224 k-points): from 9 s (bands at 120 k-points) to 20 s (bands at 720 k-points) on 16 vCPUs (AMD EPYC), summing to 84 s.", "BoltzTraP2, band interpolation and Boltzmann transport, 4 runs (10 atoms, 10 bands): from 8 s (54 irreducible k-points) to 13 s (720 irreducible k-points) on 4 vCPUs (AMD EPYC), summing to 40 s.", "Together these used 26 vCPU-minutes."]}}